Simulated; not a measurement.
{"formula": "K2CuAs", "space_group": "Cmcm", "property": "Seebeck coefficient against doping and temperature", "of": {"carriers": "electrons"}, "method": {"name": "Boltzmann equation at a constant relaxation time, on HSE06's bands with spin–orbit coupling, as our own script fitted them to its levels and r²SCAN's", "program": "The DFT code and BoltzTraP2 26.3.1", "known_error": "In our only tests with gaps over 1 eV in r²SCAN, on three oxides and TiCoSb, whose gaps reach 2.2 eV, it fell short of all 14 measured coefficients, typically by a third."}, "notes": ["BoltzTraP2 interpolated the bands from 227 k-points that symmetry leaves distinct, and misses further points near the edges by about 1 meV.", "Each mass is that of one parabolic band with as many electrons and the same conductivity or Seebeck coefficient.", "The values without an axis are for grains of all orientations side by side.", "While one sign of carrier conducts, the coefficient depends on how the relaxation time changes with energy, and not on its length. The second set of values has scattering in proportion to the density of states, which in doped crystals missed measurements by more, nearly always falling short, and sometimes had the wrong sign.", "Doping only moves the Fermi level in the static crystal's bands, which is crude at 10²¹ per cm³. Phonon drag and polarons are left out, and whether the crystal can be so doped or so heated isn't calculated.", "The remaining notes are on the crystal's structure and ground state.", "The gap in r²SCAN+rVV10 is typically 20 to 30% too narrow, by our tests."], "structure": {"cell": {"a": 9.944, "b": 7.527, "c": 5.786}, "sites": [["K", "8g", 0.169, 0.3544, 0.25], ["Cu", "4a", 0, 0, 0], ["As", "4c", 0, 0.7589, 0.25]], "relaxed_in": "r²SCAN+rVV10", "starting_structure": "a calculated one from the Materials Project"}, "values": {"net_doping_per_cm3": [1e+18, 1e+19, 1e+20, 1e+21], "seebeck_coefficient_microvolt_per_K": {"300 K": [-407, -218, -85, -26], "600 K": [-516, -322, -153, -54], "900 K": [-584, -387, -205, -83]}, "seebeck_coefficient_with_scattering_by_density_of_states_microvolt_per_K": {"300 K": [-350, -163, -45, 23], "600 K": [-444, -250, -93, 15], "900 K": [-504, -308, -132, 1]}, "seebeck_coefficient_by_axis_microvolt_per_K": {"a": {"300 K": [-408, -219, -87, -10], "600 K": [-517, -322, -150, -37], "900 K": [-578, -382, -197, -76]}, "b": {"300 K": [-414, -226, -96, -5], "600 K": [-528, -334, -158, -24], "900 K": [-586, -390, -201, -61]}, "c": {"300 K": [-404, -215, -81, -36], "600 K": [-512, -317, -152, -66], "900 K": [-584, -388, -209, -91]}}, "conductivity_over_relaxation_time_1e18_per_ohm_m_s": {"300 K": [0.068, 0.67, 6.5, 54], "600 K": [0.065, 0.65, 6.4, 52], "900 K": [0.063, 0.63, 6.1, 48]}, "conductivity_over_relaxation_time_by_axis_1e18_per_ohm_m_s": {"a": {"300 K": [0.039, 0.39, 3.9, 26], "600 K": [0.038, 0.38, 3.8, 24], "900 K": [0.037, 0.37, 3.6, 23]}, "b": {"300 K": [0.036, 0.36, 4.0, 30], "600 K": [0.038, 0.39, 4.0, 27], "900 K": [0.038, 0.38, 3.8, 25]}, "c": {"300 K": [0.13, 1.3, 11, 110], "600 K": [0.12, 1.2, 11, 100], "900 K": [0.11, 1.1, 11, 96]}}, "fermi_level_above_the_conduction_band_bottom_eV": {"300 K": [-0.06, 0.01, 0.14, 0.48], "600 K": [-0.17, -0.05, 0.12, 0.46], "900 K": [-0.31, -0.13, 0.08, 0.43]}, "conductivity_mass_in_electron_masses": {"300 K": [0.42, 0.42, 0.44, 0.52], "600 K": [0.43, 0.43, 0.44, 0.55], "900 K": [0.45, 0.45, 0.46, 0.59]}, "seebeck_mass_in_electron_masses": {"300 K": [0.51, 0.52, 0.64, 0.88], "600 K": [0.6, 0.6, 0.68, 0.91], "900 K": [0.67, 0.68, 0.72, 0.97]}, "highest_power_factor_over_relaxation_time_1e10_W_per_m_K2_s": {"300 K": 4.7, "600 K": 17, "900 K": 33}, "doping_at_that_power_factor_per_cm3": {"300 K": 1e+20, "600 K": 3e+20, "900 K": 1e+21}, "seebeck_coefficient_at_that_power_factor_microvolt_per_K": {"300 K": -76, "600 K": -94, "900 K": -83}, "with_a_coefficient_of_at_least_100_microvolt_per_K": {"highest_power_factor_over_relaxation_time_1e10_W_per_m_K2_s": {"300 K": 4.5, "600 K": 16, "900 K": 33}, "doping_at_that_power_factor_per_cm3": {"300 K": 7e+19, "600 K": 3e+20, "900 K": 6e+20}, "seebeck_coefficient_at_that_power_factor_microvolt_per_K": {"300 K": -101, "600 K": -101, "900 K": -101}}, "gap_of_these_bands_eV": 1.87}, "ground_state": {"method": "r²SCAN+rVV10", "program": "dft", "energy_above_hull_meV_per_atom": 0, "magnetic_order": "none"}, "notes_on_the_results": {"notes": ["The bands are r²SCAN's, corrected by a fit to HSE06's own levels at 38 k-points. Near the edges the fit misses a point that is left out of it by about 7 meV, on average.", "The bands have a gap of 1.87 eV, against a gap of 1.35 eV in r²SCAN with spin–orbit coupling.", "Within 0.3 eV of their bottom, the conduction bands have minima at Γ (one valley) and at Γ (one valley, 0.10 eV higher).", "The highest power factor is sought among the dopings of 10¹⁷ to 10²¹ per cm³ that give the coefficient the carriers' own sign, and leave the Fermi level within 0.5 eV of the gap. At 900 K it is still rising at one of those limits. At 300, 600 and 900 K its coefficient is under 100 μV/K in size, so the carriers' own conduction of heat would leave a poor thermoelectric."]}, "run_times": {"this_property": ["r²SCAN single point, 2 runs (8 atoms): 8 s (48 k-points) and 16 s (180 k-points) on 4 vCPUs (AMD EPYC).", "r²SCAN single point with band energies, 2 runs (8 atoms, 48 k-points): 8 s (bands at 8 k-points) and 15 s (bands at 70 k-points) on 4 vCPUs (AMD EPYC).", "r²SCAN+SOC single point with band energies, 4 runs (8 atoms, 48 k-points): from 15 s (bands at 25 k-points) to 48 s (bands at 77 k-points) on 16 vCPUs, summing to 1.7 min.", "r²SCAN+SOC single point with band energies (8 atoms, 48 k-points, bands at 8 k-points): 20 s on 4 vCPUs (Intel Xeon).", "Gaussian-process model of a hybrid's correction to the bands, 3 runs: 1 to 2 s each on 4 vCPUs (AMD EPYC), summing to 4 s.", "HSE06+SOC single point with band energies, 2 runs (8 atoms, 3×3×3 k-mesh, light settings): 45 s (bands at 12 k-points) and 66 s (bands at 18 k-points) on 16 vCPUs (AMD EPYC).", "BoltzTraP2, band interpolation and Boltzmann transport (8 atoms, 8 bands, 227 irreducible k-points): 5 s on 4 vCPUs (AMD EPYC).", "BoltzTraP2, band interpolation and search for valleys (8 atoms, 8 bands, 227 irreducible k-points): 3 s on 4 vCPUs (AMD EPYC).", "Together these used 63 vCPU-minutes."]}}